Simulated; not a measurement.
{"formula": "Rb2KTiBr6", "space_group": "Pmmn", "property": "magnetic ground state among collinear orders", "method": {"name": "r²SCAN+U+rVV10 (U = 1.4 eV on Ti)", "program": "dft", "known_error": "On oxides and halides with a U in our tests, it told rightly whether a magnet has a net moment or is an antiferromagnet in 158 of 184, missed measured ordered moments by 0.3 μB on average, and gave an order to 10 of 11 that really have none. Its competing phases and elements may have used any of our builds. Put on one zero, their energies agreed within 0.13 meV per atom in nine of ten, but about one magnetic run in fifty ended in another state."}, "notes": ["The moments are spins alone, and a site's is that within a sphere whose radius is about 0.4 of its atom's shortest bond.", "In our tests on five chlorides and bromides, the gap in r²SCAN with a U was up to 1.5 eV too narrow.", "A U can give moments to a compound with one d electron that really has none, as it does the metal SrVO₃, and VO₂, whose ions really pair."], "caution": "Some of these results are doubtful; see the notes after them.", "structure": {"origin_choice": 2, "cell": {"a": 7.543, "b": 11.249, "c": 8.529}, "sites": [["Rb", "4e", 0.25, 0.0285, 0.1955], ["K", "2a", 0.25, 0.25, 0.7043], ["Ti", "2b", 0.25, 0.75, 0.7892], ["Br", "4e", 0.25, 0.5185, 0.7897], ["Br", "4f", 0.5057, 0.25, 0.4203], ["Br", "4f", 0.5141, 0.25, 0.9893]], "relaxed_in": "r²SCAN+U+rVV10 (U = 1.4 eV on Ti)", "starting_structure": "a calculated one from the Alexandria database"}, "values": {"magnetic_order": "ferromagnetic", "kind_of_order_is_decided_in_this_method": false, "net_moment_μB_per_formula_unit": 1.0, "magnetisation_T": 0.032, "site_moments_μB": {"Ti": 0.88}, "list_of_orders": [{"order": "spins opposed in all of the Ti–Ti pairs at 7.54 Å, half at 7.67 Å and half at 8.38 Å", "energy_meV_per_magnetic_atom": -0.1}, {"order": "spins opposed in none of the Ti–Ti pairs at 7.54 Å, all at 7.67 Å and all at 8.38 Å", "energy_meV_per_magnetic_atom": -0.1}, {"order": "spins opposed in none of the Ti–Ti pairs at 7.54 Å, all at 7.67 Å and none at 8.38 Å", "energy_meV_per_magnetic_atom": -0.1}, {"order": "spins opposed in none of the Ti–Ti pairs at 7.54 Å, half at 7.67 Å and half at 8.38 Å", "energy_meV_per_magnetic_atom": 0.0}, {"order": "parallel spins", "energy_meV_per_magnetic_atom": 0}]}, "ground_state": {"method": "r²SCAN+U+rVV10", "program": "dft", "energy_above_hull_meV_per_atom": 38}, "notes_on_the_results": {"notes": ["By their coarse meshes of k-points, the list's energies can be several meV off.", "The magnetic order is undecided, since the lowest states are too close to rank with confidence. One of them has opposed spins and no net moment, and the values are for another. The spins lie 7.5 Å or more apart and hardly couple, so they would be paramagnetic at all but the lowest temperatures.", "No state is clearly lower than this one, of those found from seven collinear starts. The list's distances and energies, per Ti, are from rougher runs with fewer k-points, on the structure relaxed from parallel spins. With the two compared states relaxed and with the full k-points, the lowest of them lies 0.1 meV per Ti below this state, which is too little to count. The gap depends on the order: in r²SCAN+U+rVV10 and on the same k-points, another state, with opposed spins and no net moment, has a gap that is 0.13 eV wider. In the rougher runs, an opposed order at −0.1 meV per Ti has a gap in r²SCAN+U+rVV10 that is 0.19 eV wider than parallel spins'. The list leaves out further states, from 0.0 up.", "The electrons with a U may settle in several states, and this is the lowest that a search found in this cell."]}}